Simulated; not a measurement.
{"formula": "NbS", "space_group": "I4_1md", "property": "Bader charges", "method": {"name": "r²SCAN, with Bader's analysis of the density", "program": "our DFT code", "known_error": "In our tests on over 100 crystals, our DFT code's and VASP's mean charges of an element differed by 0.01 e in the median, and by about 0.3 e at most, in perchlorates, where our DFT code's match a calculation with all the electrons."}, "notes": ["A Bader charge is not an oxidation state: in a salt it's usually smaller, and in an alloy it also counts how the atoms share the space.", "Our own script averages the atoms' charges, and gives any maximum of the density on a bond between two like atoms of a non-metal or metalloid to those atoms.", "Electrons between the atoms, as in an electride, count as an atom's unless the density has a maximum there."], "structure": {"cell": {"a": 3.323, "c": 11.313}, "sites": [["Nb", "4a", 0, 0, 0], ["S", "4a", 0, 0, 0.4209]], "relaxed_in": "r²SCAN", "starting_structure": "a calculated one from the Alexandria database"}, "values": {"mean_charges_e": {"Nb": 1.26, "S": -1.26}, "mean_basin_volumes_Å3": {"Nb": 13.9, "S": 17.3}}, "ground_state": {"method": "r²SCAN", "program": "our DFT code", "energy_above_hull_meV_per_atom": 71, "magnetic_order": "none"}, "run_times": {"this_property": ["Our DFT code, r²SCAN single point with Bader charges (4 atoms, 3,200 k-points): 17 s on 4 vCPUs (AMD EPYC)."]}}